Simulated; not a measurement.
{"formula": "PbFeCr2F8", "space_group": "P-1", "property": "refractive index and optical absorption", "method": {"name": "r²SCAN+U by independent particles, moved to HSE06's gap, without excitons, local fields, phonons or spin–orbit coupling", "program": "dft", "known_error": "We have no test on magnets, and in our tests on 54 other crystals with direct gaps over 1.2 eV, it missed the refractive index measured below the gap by 3% on average."}, "notes": ["In a magnet one shift for all transitions is crude, and those within an ion's own shell, which colour many such crystals, are missing. If p, d or f levels of Pb form a band edge, spin–orbit coupling mixes them, which can brighten a weak or forbidden transition, though not one that parity forbids, and can shrink the spread between polarisations.", "Spin–orbit coupling, which is left out, narrows the band gap by an estimated 0.28 eV, and may move the onsets by as much.", "The onsets share the error of HSE06's gap. In our tests on 44 magnetic insulators of 3d metals, HSE06 missed the measured gap, mostly an edge of absorption, by 0.7 eV on average, and was usually too wide.", "Coordinates of k are in the reciprocal axes of the conventional cell.", "The remaining notes are on the crystal's structure and ground state.", "In our tests on five chlorides and bromides, the gap in r²SCAN with a U was up to 1.5 eV too narrow. We have tested no fluoride, whose gap may be several eV too narrow.", "With spin–orbit coupling a gap in r²SCAN+U is usually too narrow, so it needn't be nearer the real one than the gap without.", "r²SCAN+U can choose the wrong magnetic order, or give one to a crystal that really has none."], "caution": "The crystal's structure or ground state is in some doubt; see the notes after the results.", "structure": {"cell": {"a": 4.429, "b": 5.032, "c": 7.584, "alpha": 84.54, "beta": 90.97, "gamma": 86.9}, "sites": [["Pb", "1a", 0, 0, 0], ["Fe", "1b", 0, 0, 0.5], ["Cr", "2i", 0.477, 0.4959, 0.2768], ["F", "2i", 0.1379, 0.7593, 0.3005], ["F", "2i", 0.1739, 0.7626, 0.7355], ["F", "2i", 0.3374, 0.259, 0.4798], ["F", "2i", 0.4304, 0.2719, 0.9354]], "relaxed_in": "r²SCAN+U (U = 2.5 eV on Fe and 1 eV on Cr)", "starting_structure": "a calculated one from the Alexandria database"}, "values": {"refractive_index_at_long_wavelengths": 1.66, "electronic_permittivity": 2.77, "refractive_index_at_589_nm": 1.7, "refractive_index_at_589_nm_by_polarisation": {"at 45° from a": 1.67, "at 43° from c": 1.69, "at 47° from c": 1.72}, "birefringence_at_long_wavelengths": 0.029, "birefringence_at_589_nm": 0.048, "abbe_number": 26, "onset_of_direct_absorption_at_1_per_μm_eV": 3.37, "onset_above_band_gap_eV": 0.45, "onset_of_direct_absorption_at_10_per_μm_eV": 5.02, "direct_absorption_at_589_nm_per_μm": 0, "efficiency_of_an_ideal_solar_cell_0.5_μm_thick_by_direct_absorption_percent": 1.6}, "ground_state": {"method": "r²SCAN+U", "program": "dft", "energy_above_hull_meV_per_atom": 93, "magnetic_order": "ferrimagnetic", "kind_of_order_is_decided_in_this_method": false}, "notes_on_the_results": {"notes": ["Every transition is moved up by 0.91 eV, which makes the least direct gap 3.19 eV, as in HSE06. The band gap in HSE06 is 2.92 eV, and without a phonon or the flip of a spin nothing is absorbed between the two.", "The transition across r²SCAN+U's least direct gap, at the zone-boundary point k = (0, 0.5, 0.5), is forbidden or nearly so: its Kane energy 2|p|²/m is under 0.01 eV. No transition at that point up to 3.0 eV higher has a mean Kane energy of 1 eV.", "Some polarisation reaches 1 per μm at 3.33 eV, and at 3.94 eV all of them do, a spread of 0.60 eV. The first polarisation lies at 43° from a and the last at 33° from a, 72° apart.", "Up to 10 eV, the mean ε₂, smoothed by 0.1 eV, has peaks of 0.59 at 4.4 eV, 1.4 at 7.2 eV and 3.2 at 9.3 eV.", "Sunlight (AM1.5G) offers 2.4 mA/cm² above the band gap of 2.92 eV, of which a film 500 nm thick on a mirror, with no reflection at its front, absorbs 0.7 by direct transitions. With only the radiative loss of a perfect absorber with that gap, a film's efficiency would be 1.6%.", "The remaining notes are on the crystal's structure and ground state.", "The crystal's relaxation moved far from the starting structure.", "The lowest calculated mixture of competing phases rests on the fitted energy of Fe, with which that metal's compounds are usually off by 0.1 eV for each of its atoms, and seldom by over 0.3. Alloys and other metal-rich compounds of Fe are left out in r²SCAN+U, and one of them might lower the mixture.", "The magnetic order is undecided, since the lowest states are too close to rank with confidence.", "The gap depends on the order: in r²SCAN+U and on the same k-points, another state, with opposed spins and no net moment, has a gap that is 0.14 eV wider."]}, "run_times": {"this_property": ["HSE06 single point with band energies (12 atoms, 60 k-points, bands at 8 k-points, spin-polarised): 55 s on 16 vCPUs (AMD EPYC).", "r²SCAN+U single point with independent-particle optics (12 atoms, 240 k-points, 120-point k-mesh for the optics, 111 bands, k·p interpolation between the k-points, spin-polarised): 44 s on 16 vCPUs (AMD EPYC).", "r²SCAN+U single point with independent-particle optics (12 atoms, 240 k-points, 1 k-point for the optics, 33 empty bands, spin-polarised): 88 s on 16 vCPUs (AMD EPYC).", "Together these used 50 vCPU-minutes."]}}